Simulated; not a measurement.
{"formula": "Y4ZnSb", "space_group": "F-43m", "property": "Mössbauer parameters", "of": {"nucleus": "121Sb"}, "method": {"name": "r²SCAN", "program": "dft", "known_error": "In our tests its isomer shifts missed 16 measured ones by 0.5 mm/s on average, and its quadrupole couplings missed 83 measured ones of various elements, three of them Sb's, by 10% in the median."}, "notes": ["The parameters are for atoms at rest. Velocities are for the γ ray of 37.13 keV. The coupling is eQVzz, for the ground level's tabulated quadrupole moment Q of −543 mb (Stone, IAEA, INDC(NDS)-0833, 2021).", "The hyperfine field rests on the calculated magnetic order, leaves out its orbital and dipolar parts, and isn't given as a value. At Sb in Pd₂MnSb it was 15% too large (Phys. Rev. C 13, OSTI 7362589).", "The isomer shift is against InSb, from the density at the nucleus by a straight line that is fitted to the measured shifts of 16 sites. In our tests that line put InSb itself at +0.47 mm/s, and not at zero. How well it ranks similar crystals hasn't been tested.", "Spin–orbit coupling is left out, which can move the gradients at and beside Sb. In our tests it moved some heavy elements' by next to nothing, and Bi's in Bi₂Se₃ by over half.", "The gradients are those of the magnetic state, whose order, uneven filling of the orbitals or slight distortion can give a site a gradient or an asymmetry that the structure's symmetry forbids."], "caution": "The crystal's structure or ground state is in some doubt; see the notes after the results.", "values": {"sites": {"Sb": {"isomer_shift_mm_per_s": 1.4, "quadrupole_coupling_mm_per_s": 5.43, "Vzz_1e21_V_per_m2": -12.4, "asymmetry": 0, "Vzz_axis": "along ⟨111⟩", "contact_hyperfine_field_T": null}}}, "structure": {"cell": {"a": 13.906}, "sites": [["Y", "16e", 0.1181, 0.1181, 0.1181], ["Y", "24f", 0.3111, 0, 0], ["Y", "24g", 0.5631, 0.25, 0.25], ["Zn", "16e", 0.9021, 0.9021, 0.9021], ["Sb", "16e", 0.3476, 0.3476, 0.3476]], "relaxed_in": "r²SCAN", "starting_structure": "a calculated one from the Alexandria database"}, "ground_state": {"method": "r²SCAN", "program": "dft", "energy_above_hull_meV_per_atom": 80, "magnetic_order": "ferromagnetic"}, "notes_on_the_results": {"notes": ["At Sb the calculation gives a contact hyperfine field of −4.6 T, counted as positive along the crystal's net spin moment.", "By Löwdin's projections, Sb's valence shell holds 1.52 s and 3.91 p electrons, of which the p orbital along the axis of Vzz holds 1.34 electrons, and the two across it 1.29 each on average. These counts move charge from anions to cations, so they compare only between sites with like neighbours, and to about 0.03 electron. In our tests an imbalance of under 0.2 electron followed the gradient poorly. In a few test crystals an s electron was worth about −19 mm/s of shift, and a p electron +1.", "The remaining notes are on the crystal's structure and ground state.", "DFT often gives a metal weak moments that the real one lacks, so this one's may not be real."]}, "run_times": {"this_property": ["r²SCAN single point with electric field gradients, 2 runs (24 atoms, spin-polarised): 79 s (5×5×5 k-mesh) and 3.2 min (7×7×7 k-mesh) on 16 vCPUs (Intel Xeon).", "r²SCAN single point (24 atoms, 128 k-points, spin-polarised): 86 s on 16 vCPUs (Intel Xeon).", "Together these used 96 vCPU-minutes."]}}